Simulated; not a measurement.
{"formula": "YFe2Ga3", "space_group": "Cmcm", "property": "electric field gradients and quadrupole couplings", "method": {"name": "r²SCAN", "program": "dft", "known_error": "In our tests on 74 crystals, none a known magnet or with a U, 83 quadrupole couplings lay typically 10% from the measured ones, but small ones can be far off, and in four salts with nearly degenerate d orbitals Fe's Mössbauer splittings were mostly 1.6 to 3 times too large."}, "notes": ["The gradients are for atoms at rest. Vzz is the tensor's principal value of largest size. A coupling is the size of eQVzz/h, for the isotope's tabulated quadrupole moment Q (Stone, IAEA, INDC(NDS)-0833, 2021). A site's number counts its element's sites in the structure's order.", "The remaining notes are on the crystal's structure and ground state.", "r²SCAN puts the magnetic metals Cr, Fe and Co too low in energy beside many of their compounds, so one that has been made can seem unstable, most of all where that element is among its competing phases.", "r²SCAN can give a metal moments that are too large, or that the real one lacks, and can choose the wrong order."], "caution": "Some of these results are doubtful; see the notes after them.", "structure": {"cell": {"a": 9.644, "b": 8.209, "c": 5.052}, "sites": [["Y", "4c", 0, 0.1805, 0.25], ["Fe", "8e", 0.2809, 0, 0], ["Ga", "4c", 0, 0.5572, 0.25], ["Ga", "8g", 0.1889, 0.7724, 0.25]], "relaxed_in": "r²SCAN", "starting_structure": "a calculated one from the Alexandria database"}, "values": {"sites": {"Y": {"Vzz_1e21_V_per_m2": -6.57, "asymmetry": 0.21}, "Fe": {"Vzz_1e21_V_per_m2": -5.12, "asymmetry": 0.4}, "Ga1": {"Vzz_1e21_V_per_m2": -7.02, "asymmetry": 0.11, "Vzz_axis": "along a", "isotope": "69Ga", "quadrupole_coupling_size_MHz": 29.0, "highest_NQR_line_MHz": 14.5}, "Ga2": {"Vzz_1e21_V_per_m2": -8.64, "asymmetry": 0.28, "isotope": "69Ga", "quadrupole_coupling_size_MHz": 35.7, "highest_NQR_line_MHz": 18.1}}}, "ground_state": {"method": "r²SCAN", "program": "dft", "energy_above_hull_meV_per_atom": 127, "magnetic_order": "antiferromagnetic"}, "notes_on_the_results": {"notes": ["By Löwdin's projections, Ga1's p orbital along the axis of Vzz holds 0.92 electrons, and the two across it 0.79 each on average; Ga2's p orbital along the axis of Vzz holds 0.95 electrons, and the two across it 0.79 each on average. These counts move charge from anions to cations, so they compare only between sites with like neighbours, and to about 0.03 electron. In our tests an imbalance of under 0.2 electron followed the gradient poorly.", "At Y and Fe, a coarser mesh of k-points may change the gradient by up to a quarter, or by 0.04 × 10²¹ V/m² where it is small.", "The gradients are those of the magnetic state, whose order, uneven filling of the orbitals or slight distortion can give a site a gradient or an asymmetry that the structure's symmetry forbids. Where it makes a site's atoms differ, the largest is given. Vzz runs from −8.64 to −8.24 at Ga2. An NQR line leaves out the hyperfine field of that order, which would split it.", "The remaining notes are on the crystal's structure and ground state.", "In its magnetic order, a distortion shifts atoms by up to 0.02 Å, which is averaged out in the structure that is given."]}, "run_times": {"this_property": ["r²SCAN single point with electric field gradients, 2 runs (24 atoms, spin-polarised): 1.7 min (216 k-points) and 2.1 min (504 k-points) on 16 vCPUs.", "r²SCAN single point (24 atoms, 216 k-points, spin-polarised): 75 s on 16 vCPUs (AMD EPYC).", "Together these used 80 vCPU-minutes."]}}